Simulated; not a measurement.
{"formula": "Co3Ga", "space_group": "I4/mmm", "property": "relaxed structure and formation energy", "method": {"name": "r²SCAN", "program": "dft", "known_error": "On magnetic metals in our tests, it missed measured formation enthalpies by 0.08 eV per atom and volumes by 2% on average. Its competing phases and elements may have used any of our builds. Put on one zero, their energies agreed within 0.13 meV per atom in nine of ten, but about one magnetic run in fifty ended in another state."}, "notes": ["A learned potential took the relaxation's first steps, and DFT finished it. No distortion of lower symmetry was looked for, except any that an order of spins or orbitals brings, so the crystal may be unstable against one.", "The hull is built from a list of measured and predicted phases of these elements, in the same method. Most of those were relaxed by a learned potential and then loosely by DFT, which in a few left the potential's cell as it was.", "In our tests the cohesive energies of 22 transition metals missed by 0.4 eV per atom on average, and a compound carries its elements' errors in proportion.", "The states at the Fermi level are averaged over about 0.1 eV.", "A label such as Co1 counts that element's sites, in the structure's order.", "The formation energy is relative to ferromagnetic fcc Co (lower in r²SCAN than its usual form) and α-Ga.", "The relaxed crystal is itself among the listed phases, one from the Materials Project.", "r²SCAN puts the magnetic metals Cr, Fe and Co too low in energy beside many of their compounds, so one that has been made can seem unstable, most of all where that element is among its competing phases. In our tests, the formation energies of CoSb, Co₂P, Zr₂Co, HfCo₂, FeGe, FeSi and Cr₃Si lay about 0.1 to 0.2 eV per atom above measured ones, but those of Pt's alloys with Cr or Fe (CrPt₃, FePt, FePt₃ and Fe₃Pt) lay about as far below.", "r²SCAN can give a metal moments that are too large, or that the real one lacks, and can choose the wrong order."], "structure": {"cell": {"a": 3.628, "c": 7.035}, "sites": [["Co", "2a", 0, 0, 0], ["Co", "4d", 0, 0.5, 0.25], ["Ga", "2b", 0, 0, 0.5]], "relaxed_in": "r²SCAN", "before_relaxation": {"source": "a calculated one from the Alexandria database", "space_group": "I4/mmm", "cell": {"a": 3.633, "c": 6.982}, "sites": [["Co", "2a", 0, 0, 0], ["Co", "4d", 0, 0.5, 0.25], ["Ga", "2b", 0, 0, 0.5]]}}, "values": {"formation_energy_eV_per_atom": -0.046, "energy_above_hull_meV_per_atom": 49, "cohesive_energy_eV_per_atom": 4.3, "band_gap_eV": 0.0, "states_at_fermi_level_per_eV_per_atom": 0.57, "unenhanced_sommerfeld_coefficient_mJ_per_K2_per_mol_of_atoms": 1.35, "density_g_per_cm3": 8.84, "volume_Å3_per_atom": 11.58, "magnetic_order": "ferromagnetic", "kind_of_order_is_decided_in_this_method": true, "net_moment_μB_per_formula_unit": 4.94, "dimensions_of_bonding": 3, "is_polar": false, "nearest_neighbours_Å": {"Co–Co": 2.53, "Co–Ga": 2.53}, "neighbours": {"Co1": "8 Co at 2.53 Å and 4 Ga at 2.57 Å [cuboctahedron]", "Co2": "8 Co (4 at 2.53 and 4 at 2.57 Å) and 4 Ga at 2.53 Å [cuboctahedron]", "Ga": "12 Co (8 at 2.53 and 4 at 2.57 Å) [cuboctahedron]"}, "shortest_distances_of_other_pairs_Å": {"Ga–Ga": 3.63}, "lowest_mixture_of_other_formulas": [{"formula": "CoGa", "space_group": "Pm-3m", "share_of_atoms": 0.5, "formation_energy_eV_per_atom": -0.189, "structure_is_from": "the Materials Project"}, {"formula": "Co", "share_of_atoms": 0.5}], "energy_above_that_mixture_meV_per_atom": 49}, "notes_on_the_results": {"notes": ["Another structure of this formula, one built by analogy with a form of Fe₃Ga, in space group Fm-3m, lies 38 meV per atom below the crystal. That structure has a formation energy of −0.083 eV per atom and 11.4 Å³ per atom, and is listed with 4 atoms in its primitive cell. On its own mesh of k-points, that structure's gap is zero in r²SCAN."]}, "run_times": {"relaxation_and_ground_state": ["The learned potential PET-OMat, first guess at the structure, which DFT may not use (4 atoms): 11 s on 4 vCPUs (AMD EPYC).", "r²SCAN single point, 9 runs: from 7 s (4 atoms, 972 k-points, light settings) to 24 s (8 atoms, 512 k-points, spin-polarised, light settings) on 4 vCPUs (AMD EPYC), summing to 2.3 min.", "r²SCAN single point, 6 runs (spin-polarised): from 8 s (8 atoms, 512 k-points, light settings) to 15 s (8 atoms, 924 k-points) on 16 vCPUs (AMD EPYC), summing to 75 s.", "r²SCAN relaxation (4 atoms, 800 k-points, spin-polarised, 6 steps): 19 s on 4 vCPUs (AMD EPYC).", "r²SCAN relaxation, 7 runs (spin-polarised): from 6 s (8 atoms, 525 k-points, 3 steps) to 65 s (16 atoms, 216 k-points, 15 steps) on 16 vCPUs (AMD EPYC), summing to 3.5 min.", "r²SCAN single point with band energies (4 atoms, 4,500 k-points, bands at 392 k-points, spin-polarised): 16 s on 16 vCPUs (AMD EPYC).", "Together these used 91 vCPU-minutes."]}}